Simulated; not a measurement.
{"formula": "Ti2MnCoRh2Ga2", "space_group": "P-4m2", "property": "optical response and colour of a metal", "method": {"name": "r²SCAN", "program": "dft", "known_error": "In our tests on 21 metals, its reflectance near 633 nm missed the measured one by 4 percentage points in the median, but by 19 to 28 in copper, TiN and AuAl₂, and in an earlier test by 38 in VN."}, "notes": ["The spectrum is that of independent particles, without local fields or spin–orbit coupling. The free electrons' damping isn't calculated, but taken as 0.1 eV. The transitions between bands are smeared by 0.1 eV, and their lifetimes, which would smooth peaks and dips, are left out.", "A reflectance is a flat surface's at normal incidence, and the colour is that of its mirror reflection in daylight. They and ε are means over polarisations. The film is free-standing and has that mean ε, and the sunlight is AM1.5G. The sphere is far smaller than the wavelength, and a value for a range is a mean over photon energy. The dip is the lowest clear local minimum from 390 to 750 nm, and its place is only rough.", "These are the figures of the magnetic order that is given, and can change much with that order. The plasma energy and colour can be far off if the moments are false.", "The lowest plasmon is taken as the first energy at which ε₁ rises through zero with an ε₂ under 2, or under 5 if that zero is sharp. The strongest peak of energy loss can lie far higher. Over 8 eV ε₁ often grazes zero, so the plasmon can be many eV wide, and another zero could have counted. Its energy hasn't been tested against measurement.", "The remaining notes are on the crystal's structure and ground state.", "r²SCAN puts the magnetic metals Cr, Fe and Co too low in energy beside many of their compounds, so one that has been made can seem unstable, most of all where that element is among its competing phases.", "r²SCAN can give a metal moments that are too large, or that the real one lacks, and can choose the wrong order."], "structure": {"cell": {"a": 4.247, "c": 6.115}, "sites": [["Ti", "2g", 0, 0.5, 0.2591], ["Mn", "1a", 0, 0, 0], ["Co", "1c", 0.5, 0.5, 0.5], ["Rh", "1b", 0.5, 0.5, 0], ["Rh", "1d", 0, 0, 0.5], ["Ga", "2g", 0, 0.5, 0.7431]], "relaxed_in": "r²SCAN", "starting_structure": "a calculated one from the Open Quantum Materials Database"}, "values": {"unscreened_plasma_energy_of_free_electrons_eV": 2.58, "polarisation_of_plasmon_and_onset": "none, as they are those of the mean ε", "lowest_plasmon_eV": 15.48, "interband_onset_eV": null, "reflectance_percent": {"450 nm": 51, "550 nm": 50, "633 nm": 48, "650 nm": 48}, "permittivity_at_633_nm": {"ε1": 13, "ε2": 20}, "dip_in_reflectance": {"wavelength_nm": 690, "reflectance_percent": 47}, "interband_ε2": {"0.5 eV": 35, "0.75 eV": 36, "1 eV": 26, "1.25 eV": 23, "1.5 eV": 20, "2 eV": 20, "3 eV": 21, "5 eV": 11}, "colour_CIELAB": {"L*": 76, "a*": -1, "b*": -1, "C*": 2}, "sunlight_absorbed_by_an_opaque_piece_percent": 49, "daylight_through_a_10_nm_film_percent": 20, "width_of_hyperbolic_range_eV": 0.0, "absorption_of_a_small_sphere_in_water_um2_per_um3": {"400 to 700 nm": 9.3, "700 to 1350 nm": 4.5}, "mean_interband_ε2_from_800_to_2500_nm": 28}, "ground_state": {"method": "r²SCAN", "program": "dft", "energy_above_hull_meV_per_atom": 18, "magnetic_order": "ferrimagnetic"}, "notes_on_the_results": {"notes": ["The mean ε₁ first rises through zero at 0.37 eV, but with an ε₂ of 46 that is too damped to count as a plasmon. The lowest zero that is sharp, or has little loss, is the plasmon at 15.48 eV.", "Up to 8 eV, the mean ε₂ of the transitions between bands has a local peak of 22 at 2.4 eV. It is already over 1 at 0.3 eV, the lowest energy that is looked at, so no onset is given. A clear window, in which it stays under 1 just above the plasmon, is looked for only where the plasmon lies under 5 eV.", "At 633 nm, depending on the polarisation, it reflects 50% across c and 45% along c, a contrast of 4 points by the unrounded values.", "The absorption of a small sphere of it in water has no strong, clear peak between 0.5 and 5 eV, but rises to 48 μm² per μm³ by 5 eV. The sphere's plasmon needs ε₁ near −3.5 and a small ε₂.", "From 3.93 eV to 4.01 eV, ε₁ is negative for one polarisation and positive for another. But to count as hyperbolic it has to be larger in size than ε₂ in both, and no such range is 0.05 eV wide. Within that stretch it comes nearest at 3.97 eV, where ε is 0.32 + 16i across c and −0.25 + 16i along c."]}, "run_times": {"this_property": ["r²SCAN single point with independent-particle optics (8 atoms, 768 k-points, 384-point k-mesh for the optics, 125 bands, k·p interpolation between the k-points, spin-polarised): 2.8 min on 4 vCPUs (AMD EPYC)."]}}